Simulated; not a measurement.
{"formula": "CaGa2S4", "space_group": "Cccm", "property": "Bader charges", "method": {"name": "r²SCAN, with Bader's analysis of the density", "program": "our DFT code", "known_error": "In our tests on over 100 crystals, our DFT code's and VASP's mean charges of an element differed by 0.01 e in the median, and by about 0.3 e at most, in perchlorates, where our DFT code's match a calculation with all the electrons."}, "notes": ["A Bader charge is not an oxidation state: in a salt it's usually smaller, and in an alloy it also counts how the atoms share the space.", "Our own script averages the atoms' charges, and gives any maximum of the density on a bond between two like atoms of a non-metal or metalloid to those atoms.", "The remaining notes are on the crystal's structure and ground state.", "A real form can lie above another if it is made at high pressure or temperature. DFT can also misrank two forms, as r²SCAN puts rutile above anatase, and hcp Co above bcc.", "The gap in r²SCAN is typically 20 to 30% too narrow, by our tests."], "caution": "The crystal's structure or ground state is in some doubt; see the notes after the results.", "values": {"mean_charges_e": {"Ca": 1.59, "Ga": 1.32, "S": -1.06}, "mean_basin_volumes_Å3": {"Ca": 14.4, "Ga": 11.8, "S": 28.9}}, "structure": {"cell": {"a": 6.01, "b": 10.151, "c": 10.178}, "sites": [["Ca", "4a", 0, 0, 0.25], ["Ga", "8l", 0.0015, 0.2661, 0], ["S", "8k", 0.25, 0.25, 0.1697], ["S", "8l", 0.227, 0.9187, 0]], "relaxed_in": "r²SCAN", "starting_structure": "a calculated one from the Materials Project"}, "ground_state": {"method": "r²SCAN", "program": "our DFT code", "energy_above_hull_meV_per_atom": 18, "magnetic_order": "none"}, "notes_on_the_results": {"notes": ["The remaining notes are on the crystal's structure and ground state.", "The crystal lies 18 meV per atom above another structure of this formula, one from the Materials Project in space group Fddd."]}, "run_times": {"this_property": ["Our DFT code, r²SCAN single point with Bader charges (14 atoms, 120 k-points): 18 s on 4 vCPUs (AMD EPYC)."]}}